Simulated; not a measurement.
{"formula": "Pa2S3", "space_group": "Pnma", "property": "electric field gradients and quadrupole couplings", "method": {"name": "r²SCAN", "program": "dft", "known_error": "In our tests on 74 crystals, none a known magnet or with a U, 83 quadrupole couplings lay typically 10% from the measured ones, but small ones can be far off, and in four salts with nearly degenerate d orbitals Fe's Mössbauer splittings were mostly 1.6 to 3 times too large."}, "notes": ["The gradients are for atoms at rest. Vzz is the tensor's principal value of largest size. A coupling is the size of eQVzz/h, for the isotope's tabulated quadrupole moment Q (Stone, IAEA, INDC(NDS)-0833, 2021). A site's number counts its element's sites in the structure's order.", "Spin–orbit coupling is left out, which can move the gradients at and beside Pa. In our tests it moved some heavy elements' by next to nothing, and Bi's in Bi₂Se₃ by over half.", "The gradients are those of the magnetic state, whose order, uneven filling of the orbitals or slight distortion can give a site a gradient or an asymmetry that the structure's symmetry forbids. Where it makes a site's atoms differ, the largest is given. An NQR line leaves out the hyperfine field of that order, which would split it.", "The remaining notes are on the crystal's structure and ground state.", "Few compounds of Pa have been made, so a missing competing phase is likelier than usual.", "A partly filled 5f shell has several states in r²SCAN, and a calculation can end in one that is up to 0.1 eV per atom above the lowest, with another gap and another ranking of the magnetic orders.", "r²SCAN puts the filled 5f levels of protactinium too high and the empty ones too low, which can close a gap.", "r²SCAN can give a metal moments that are too large, or that the real one lacks, and can choose the wrong order."], "caution": "Some of these results are doubtful; see the notes after them.", "structure": {"cell": {"a": 10.697, "b": 3.787, "c": 10.656}, "sites": [["Pa", "4c", 0.0159, 0.25, 0.1838], ["Pa", "4c", 0.1966, 0.25, 0.5094], ["S", "4c", 0.1229, 0.25, 0.9453], ["S", "4c", 0.2773, 0.25, 0.2074], ["S", "4c", 0.4493, 0.25, 0.8753]], "relaxed_in": "r²SCAN", "starting_structure": "a guess, made by putting other elements into another crystal's structure, and relaxing or resizing it with learned potentials"}, "values": {"sites": {"Pa1": {"Vzz_1e21_V_per_m2": null}, "Pa2": {"Vzz_1e21_V_per_m2": null}, "S1": {"Vzz_1e21_V_per_m2": -1.67, "asymmetry": 0.63, "Vzz_axis": "towards a neighbouring Pa", "isotope": "33S", "quadrupole_coupling_size_MHz": 2.81, "highest_NQR_line_MHz": 1.49}, "S2": {"Vzz_1e21_V_per_m2": 2.4, "asymmetry": 0.07, "Vzz_axis": "at 71° to its shortest bond (to Pa)", "isotope": "33S", "quadrupole_coupling_size_MHz": 4.02, "highest_NQR_line_MHz": 2.01}, "S3": {"Vzz_1e21_V_per_m2": -0.9, "asymmetry": 0.44, "Vzz_axis": "towards a neighbouring Pa", "isotope": "33S", "quadrupole_coupling_size_MHz": 1.51, "highest_NQR_line_MHz": 0.777}}}, "ground_state": {"method": "r²SCAN", "program": "dft", "energy_above_hull_meV_per_atom": 0, "magnetic_order": "antiferromagnetic"}, "notes_on_the_results": {"notes": ["In 10²¹ V/m², Vzz comes out as −12.0 (asymmetry 0.19) at Pa1 and −18.6 (asymmetry 0.59) at Pa2. That isn't given as a value, since the f shell may be partly filled, and this calculation can't be relied on for which of its orbitals are filled.", "By Löwdin's projections, S1's p orbital along the axis of Vzz holds 1.49 electrons, and the two across it 1.44 each on average; S2's p orbital along the axis of Vzz holds 1.47 electrons, and the two across it 1.50 each on average; S3's p orbital along the axis of Vzz holds 1.51 electrons, and the two across it 1.47 each on average. These counts move charge from anions to cations, so they compare only between sites with like neighbours, and to about 0.03 electron. In our tests an imbalance of under 0.2 electron followed the gradient poorly.", "The remaining notes are on the crystal's structure and ground state.", "The ground state's moments on protactinium are the spins alone, without the orbital moments that spin–orbit coupling brings. The real moments on protactinium, and their order, may be quite different, or they may vanish.", "Spin–orbit coupling takes the ground state's density of states at the Fermi level from 0.52 to 0.87 per eV per atom. So large a change may come from a sharp peak, and is then unreliable."]}, "run_times": {"this_property": ["r²SCAN single point with electric field gradients, 2 runs (20 atoms, spin-polarised): 2.8 min (224 k-points) and 3.9 min (450 k-points) on 16 vCPUs (AMD EPYC).", "r²SCAN single point (20 atoms, 224 k-points, spin-polarised): 2.9 min on 16 vCPUs (AMD EPYC).", "Together these used 2.5 vCPU-hours."]}}